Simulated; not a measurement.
{"formula": "CrFe3Ir12", "space_group": "P4/mmm", "property": "magnetic ground state among collinear orders", "method": {"name": "r²SCAN", "program": "dft", "known_error": "On metals of V to Ni other than oxides and halides in our tests, it told rightly whether a magnet has a net moment or is an antiferromagnet in 82 of 96, made strong magnets' net moments 14% too large on average, and gave moments to 13 of 22 that have no magnetic order. Its competing phases and elements may have used any of our builds. Put on one zero, their energies agreed within 0.13 meV per atom in nine of ten, but about one magnetic run in fifty ended in another state."}, "notes": ["The moments are spins alone, and a site's is that within a sphere whose radius is about 0.4 of its atom's shortest bond.", "A label such as Fe1 counts that element's sites, in the structure's order.", "The values with spin–orbit coupling rest on a further run, with no atom moved and the spins started along c. All the others leave it out.", "Moments that are too large can reverse the polarisation's sign, as they do in iron.", "r²SCAN puts the magnetic metals Cr, Fe and Co too low in energy beside many of their compounds, so one that has been made can seem unstable, most of all where that element is among its competing phases.", "In our tests r²SCAN made most magnetic metals' net moments too large, a few by over half. A weak moment can be several times too large, and even a large one may not be real."], "caution": "Some of these results are doubtful; see the notes after them.", "structure": {"cell": {"a": 3.81, "c": 15.198}, "sites": [["Cr", "1a", 0, 0, 0], ["Fe", "1b", 0, 0, 0.5], ["Fe", "2g", 0, 0, 0.2534], ["Ir", "1c", 0.5, 0.5, 0], ["Ir", "1d", 0.5, 0.5, 0.5], ["Ir", "2h", 0.5, 0.5, 0.2494], ["Ir", "4i", 0, 0.5, 0.1236], ["Ir", "4i", 0, 0.5, 0.375]], "relaxed_in": "r²SCAN", "starting_structure": "a calculated one from the Alexandria database"}, "values": {"magnetic_order": "ferrimagnetic", "kind_of_order_is_decided_in_this_method": true, "net_moment_μB_per_formula_unit": 2.46, "magnetisation_T": 0.13, "site_moments_μB": {"Cr": -2.18, "Fe1": -3.2, "Fe2": 3.22, "Ir1": 0.21, "Ir2": -0.11, "Ir3": 0.18, "Ir4": 0.27}, "spin_polarisation_at_fermi_level_percent": -4, "with_spin_orbit": {"sizes_of_spin_moments_μB": {"Cr": 2.19, "Fe": 3.19, "Ir": {"from": 0.02, "to": 0.27}}, "net_spin_moment_μB_per_formula_unit": 2.44}, "without_it_on_the_same_k_points": {"sizes_of_spin_moments_μB": {"Cr": 2.19, "Fe": 3.21, "Ir": {"from": 0.03, "to": 0.28}}, "net_spin_moment_μB_per_formula_unit": 2.57}, "list_of_orders": [{"order": "the ground state's order (spins opposed in all of the Cr–Fe2 pairs at 3.81 Å, all of the Fe1–Fe2 pairs at 3.81 Å and none of the Cr–Cr pairs at 3.81 Å)", "energy_meV_per_magnetic_atom": -39}, {"order": "spins opposed in none of the Cr–Fe2 pairs at 3.81 Å, all of the Fe1–Fe2 pairs at 3.81 Å and none of the Cr–Cr pairs at 3.81 Å", "energy_meV_per_magnetic_atom": -27}, {"order": "spins opposed in none of the Cr–Fe2 pairs at 3.81 Å, all of the Fe1–Fe2 pairs at 3.81 Å and half of the Cr–Cr pairs at 3.81 Å", "energy_meV_per_magnetic_atom": -26}, {"order": "Cr opposed to Fe (spins opposed in all of the Cr–Fe2 pairs at 3.81 Å, none of the Fe1–Fe2 pairs at 3.81 Å and none of the Cr–Cr pairs at 3.81 Å)", "energy_meV_per_magnetic_atom": -7.6}, {"order": "parallel spins", "energy_meV_per_magnetic_atom": 0}]}, "ground_state": {"method": "r²SCAN", "program": "dft", "energy_above_hull_meV_per_atom": 25}, "notes_on_the_results": {"notes": ["By their coarse meshes of k-points, the list's energies can be several meV off.", "The polarisation is averaged over about 0.1 eV, and is negative since it favours the minority spin.", "Spins are opposed in all of the Fe1–Fe2 pairs at 3.75 Å and in none of the Cr–Cr pairs at 3.81 Å.", "This is the lowest state found from 20 collinear starts. The list's distances and energies, per Cr or Fe atom, are from rougher runs with fewer k-points, on the structure relaxed from parallel spins. With the two compared states relaxed and with the full k-points, this state lies 43 meV per Cr or Fe atom below parallel spins. The list leaves out further states, from −24 up."]}}